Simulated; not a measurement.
{"formula": "Tl2ReBr2Cl4", "space_group": "I4/mmm", "property": "refractive index and optical absorption", "method": {"name": "r²SCAN+rVV10 by independent particles, moved to HSE06's gap, without excitons, local fields, phonons or spin–orbit coupling", "program": "dft", "known_error": "We have no test on magnets, and in our tests on 54 other crystals with direct gaps over 1.2 eV, it missed the refractive index measured below the gap by 3% on average."}, "notes": ["In a magnet one shift for all transitions is crude, and those within an ion's own shell, which colour many such crystals, are missing. With Tl, spin–orbit coupling could lower the edge by anything from almost nothing to about 1.2 eV, and no value from this spectrum is corrected for that. If p, d or f levels of Tl and Re form a band edge, spin–orbit coupling mixes them, which can brighten a weak or forbidden transition, though not one that parity forbids.", "Spin–orbit coupling, which is left out, may change the gap and this spectrum.", "The onsets share the error of HSE06's gap. In our one test on a magnet of a 4d or 5d metal HSE06's gap was about 2 eV wider than the measured one, and in 44 magnetic insulators of 3d metals it missed by 0.7 eV on average.", "The remaining notes are on the crystal's structure and ground state.", "Without a U, the gap in r²SCAN+rVV10 of a compound with moments on an open d shell can be several times too narrow.", "With spin–orbit coupling a gap in r²SCAN+rVV10 is usually too narrow, so it needn't be nearer the real one than the gap without.", "The magnetic orders were compared without spin–orbit coupling, which is strong on Re, and can change which is lowest.", "r²SCAN+rVV10 can choose the wrong magnetic order, or give one to a crystal that really has none."], "structure": {"cell": {"a": 6.962, "c": 10.051}, "sites": [["Tl", "4d", 0, 0.5, 0.25], ["Re", "2a", 0, 0, 0], ["Br", "4e", 0, 0, 0.2498], ["Cl", "8h", 0.2391, 0.2391, 0]], "relaxed_in": "r²SCAN+rVV10", "starting_structure": "a calculated one from the Alexandria database"}, "values": {"refractive_index_at_long_wavelengths": 2.15, "electronic_permittivity": 4.63, "refractive_index_at_589_nm": 2.26, "refractive_index_at_589_nm_by_polarisation": {"across c": 2.24, "along c": 2.29}, "birefringence_at_long_wavelengths": 0.026, "birefringence_at_589_nm": 0.046, "abbe_number": 12, "onset_of_direct_absorption_at_1_per_μm_eV": 2.92, "onset_above_band_gap_eV": 0.23, "onset_of_direct_absorption_at_10_per_μm_eV": 2.99, "direct_absorption_at_589_nm_per_μm": 0, "efficiency_of_an_ideal_solar_cell_0.5_μm_thick_by_direct_absorption_percent": 3.5}, "ground_state": {"method": "r²SCAN+rVV10", "program": "dft", "energy_above_hull_meV_per_atom": 1, "magnetic_order": "antiferromagnetic"}, "notes_on_the_results": {"notes": ["Every transition is moved up by 0.97 eV, which makes the least direct gap 2.90 eV, as in HSE06. The band gap in HSE06 is 2.68 eV, and without phonons nothing is absorbed between the two.", "The transition across r²SCAN+rVV10's least direct gap is forbidden or nearly so: its Kane energy 2|p|²/m is under 0.01 eV. The first transition at that point whose mean Kane energy is 1 eV or more lies 2.39 eV higher. But absorption is strong just above that gap, so the transition across the least direct gap doesn't describe the edge.", "The polarisations' onsets lie close together: their spread, from where one reaches 1 per μm to where all do, is 0.01 eV.", "Up to 10 eV, the mean ε₂, smoothed by 0.1 eV, has peaks of 1.8 at 3.1 eV, 3.4 at 4.5 eV, 7.4 at 6.7 eV and 6.7 at 7.7 eV.", "Sunlight (AM1.5G) offers 4.2 mA/cm² above the band gap of 2.68 eV, of which a film 500 nm thick on a mirror, with no reflection at its front, absorbs 1.6 by direct transitions. With only the radiative loss of a perfect absorber with that gap, a film's efficiency would be 3.5%.", "The remaining notes are on the crystal's structure and ground state.", "The crystal's relaxation began in space group C2/m with 9 atoms in the primitive cell, and ended within 0.03 Å of the higher symmetry of space group I4/mmm."]}, "run_times": {"this_property": ["HSE06 single point with band energies (18 atoms, 18 k-points, bands at 7 k-points, spin-polarised): 84 s on 16 vCPUs (Intel Xeon).", "r²SCAN+rVV10 single point with independent-particle optics (18 atoms, 90 k-points, 45-point k-mesh for the optics, 181 bands, k·p interpolation between the k-points, spin-polarised): 35 s on 16 vCPUs (AMD EPYC).", "r²SCAN+rVV10 single point with independent-particle optics (18 atoms, 90 k-points, 1 k-point for the optics, 43 empty bands, spin-polarised): 39 s on 16 vCPUs (Intel Xeon).", "Together these used 42 vCPU-minutes."]}}